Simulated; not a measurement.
{"formula": "Tl2OsO2F4", "space_group": "C2/m", "property": "band gap", "method": {"name": "HSE06, without phonons or spin–orbit coupling, but for the values that name the coupling", "program": "dft", "known_error": "In our tests on 13 compounds of Ru, Rh or Os without moments, to which it gave under 2.3 eV, HSE06's gap was always wider than the measured one, by 0.35 eV on average."}, "notes": ["If this gap lies between the filled and the empty d levels of Os, excitations within that shell can absorb light far below it.", "HSE06's band edges were sought on its k-mesh, at points where the ground state's bands lie at or near their edges, and where its own levels pointed to a narrower gap. So a place that symmetry doesn't fix is usually taken from those bands, and is only rough.", "The change that spin–orbit coupling makes to the gap is from HSE06 made self-consistent with it.", "In our tests on five halides of Tl or Pb, HSE06's gap with the coupling was 0.4 to 1.0 eV narrower than the measured one.", "Coordinates of k are in the reciprocal axes of the conventional cell."], "values": {"band_gap_eV": 2.72, "gap_type": "indirect", "valence_top_at": "near k = (1, 0.14, −0.4)", "conduction_bottom_at": "Γ", "least_direct_gap_eV": 2.87, "least_direct_gap_at": "zone-boundary point k = (1, 0, −0.5)", "band_gap_with_spin_orbit_eV": 2.71, "least_direct_gap_with_spin_orbit_eV": 2.82}, "structure": {"cell": {"a": 10.118, "b": 6.089, "c": 4.769, "beta": 91.31}, "sites": [["Tl", "4i", 0.3358, 0, 0.6959], ["Os", "2a", 0, 0, 0], ["O", "4i", 0.1348, 0, 0.2327], ["F", "8j", 0.0841, 0.2411, 0.789]], "relaxed_in": "r²SCAN", "starting_structure": "a calculated one from the Alexandria database"}, "ground_state": {"method": "r²SCAN", "program": "dft", "energy_above_hull_meV_per_atom": 18, "band_gap_eV": 1.33, "band_gap_with_spin_orbit_eV": 1.32, "magnetic_order": "none"}, "run_times": {"this_property": ["HSE06 single point with band energies, 2 runs (9 atoms): 11 s (36 k-points, bands at 3 k-points) and 36 s (105 k-points, bands at 7 k-points) on 16 vCPUs (Intel Xeon).", "HSE06+SOC single point with band energies (9 atoms, 36 k-points, bands at 3 k-points): 1.8 min on 16 vCPUs (Intel Xeon).", "Together these used 41 vCPU-minutes."]}}